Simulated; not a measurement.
{"formula": "MgAs2Te4", "space_group": "R-3m", "property": "Bader charges", "method": {"name": "r²SCAN+rVV10, with Bader's analysis of the density", "program": "our DFT code", "known_error": "In our tests on over 100 crystals, our DFT code's and VASP's mean charges of an element differed by 0.01 e in the median, and by about 0.3 e at most, in perchlorates, where our DFT code's match a calculation with all the electrons."}, "notes": ["Sites are numbered by element in the order of the structure's list, and are given only where an element's atoms differ by 0.05 e or more.", "A Bader charge is not an oxidation state: in a salt it's usually smaller, and in an alloy it also counts how the atoms share the space.", "Our own script averages the atoms' charges, and gives any maximum of the density on a bond between two like atoms of a non-metal or metalloid to those atoms.", "The values leave out spin–orbit coupling.", "The remaining notes are on the crystal's structure and ground state.", "Without spin–orbit coupling, a narrow gap in r²SCAN+rVV10 of a compound of Sb, Te, Hg or Tl can be too wide as well as too narrow."], "values": {"mean_charges_e": {"Mg": 1.62, "As": 0.26, "Te": -0.53}, "charges_of_unlike_sites_e": {"Te1": -0.11, "Te2": -0.96}, "mean_basin_volumes_Å3": {"Mg": 6.7, "As": 20.5, "Te": 36.9}}, "structure": {"cell": {"a": 4.106, "c": 40.143}, "sites": [["Mg", "3a", 0, 0, 0], ["As", "6c", 0, 0, 0.423], ["Te", "6c", 0, 0, 0.1276], ["Te", "6c", 0, 0, 0.2904]], "relaxed_in": "r²SCAN+rVV10", "starting_structure": "a calculated one from the Alexandria database"}, "ground_state": {"method": "r²SCAN+rVV10", "program": "our DFT code", "energy_above_hull_meV_per_atom": 55, "magnetic_order": "none"}, "run_times": {"this_property": ["Our DFT code, r²SCAN+rVV10 single point with Bader charges (7 atoms, 256 k-points): 22 s on 4 vCPUs (AMD EPYC)."]}}